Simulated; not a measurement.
{"formula": "EuZn2P2", "space_group": "P-3m1", "property": "the elastic constants, and the bulk, shear and Young's moduli, in a hybrid", "method": {"name": "small strains in a hybrid, starting from the crystal as relaxed in r²SCAN0", "program": "dft", "run_in": "r²SCAN0", "as_run": ["The DFT code strained the relaxed crystal in r²SCAN0. Its stresses aren't corrected for its coarse k-mesh, since we make no such correction for a magnetic insulator."], "in_general": "The crystal is strained slightly along each independent direction, in the hybrid that relaxed it and its own magnetic order. Each cell's atoms are relaxed on a coarse k-mesh, and r²SCAN's change of stress on a fine one corrects for that, except in a magnetic or correlated insulator, or where a strain nearly closes r²SCAN's gap. The moduli are Hill's means at 0 K. The DFT code relaxes the crystal and each strained cell's atoms, and gives the stresses. Our own scripts combine them and fit the constants."}, "notes": ["The DFT code strained the relaxed crystal in r²SCAN0. Its stresses aren't corrected for its coarse k-mesh, since we make no such correction for a magnetic insulator."], "structure": {"cell": {"a": 4.075, "c": 7.018}, "sites": [["Eu", "1a", 0, 0, 0], ["Zn", "2d", "1/3", "2/3", 0.3697], ["P", "2d", "1/3", "2/3", 0.7279]], "relaxed_in": "r²SCAN0", "starting_structure": "a calculated one from the Materials Project"}, "values": {"bulk_modulus_in_GPa": 72, "shear_modulus_in_GPa": 51, "Young's_modulus_in_GPa": 125}, "notes_on_the_results": {"notes": ["Elastic constants in GPa (atoms relaxed under strains of about 1%, x along a and y in the plane of a and b): C₁₁ = 154, C₁₂ = 34.8, C₁₃ = 35.3, C₃₃ = 131, C₄₄ = 45.6, C₁₄ = 9.1.", "A polycrystal, by Hill's mean: bulk modulus 72.1 GPa, shear modulus 51.4 GPa, Young's modulus 125 GPa, Poisson's ratio 0.21."]}, "run_times": {"this_calculation": ["r²SCAN0 relaxation in a fixed cell for the elastic constants, 5 runs (5 atoms, 144 k-points, spin-polarised): from 37 s to 57 s (both of those: 4 steps) on 16 vCPUs, summing to 3.8 min."]}}